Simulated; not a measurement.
{"material": "amorphous SiO₂/largely crystalline HfO₂ with an oxide layer of 75% Mo and 25% Te", "family": "dipole layers between amorphous silica and largely crystalline hafnia", "design": {"dopant": "Te", "codopant": "Mo", "share": 75}, "added_cations_1e14_per_cm2": {"Mo": 5.44, "Te": 1.81}, "method": "Learned potentials made this structure. NEP89 quenched the two films, and PET-MAD relaxed them, and then, with every mass set to 25 u, melted the middle of the stack at 5000 K, held it at 3200 K for 4.5 ps, cooled it to 1400 K in 9 ps and then to 100 K, and relaxed it. r²SCAN at 500 eV (PAW, Γ point, dipole correction) then relaxed it for up to 12 steps, towards 0.12 eV/Å. Atoms tagged 0 stayed where the potentials put them, and those tagged 2 moved as one body. The undoped stacks' and crystalline oxides' values were calculated beforehand in the DFT code, with the same PAW files. A threshold shift is the vacuum step of a blank, which is the same stack with a layer of HfO₂, less this stack's.", "check_against_measurements": "This method missed its check: for six elements, differences between mean shifts were 0.32 V off, where 0.25 was allowed and predicting no change gives 0.44. That supports a large change's direction, and not its size. The other quantities are unchecked. No measured shift was compared for Mo. No measured shift was compared for Te.", "limits": "There is no silicon channel, gate metal or fixed charge, and the layer was put at the interface by hand. The potentials have no explicit long-range electrostatics. PET-MAD's energies favour large dipoles more than r²SCAN's do, so it probably exaggerates differences between layers. The slab's free faces can set its gap. The melt's height is fixed by an assumed volume for each oxide, which the added thickness mostly repeats.", "note": "This is one small glass. Its step scatters from glass to glass by 0.6 to 1.2 V, depending on the layer, so only the mean of many is a prediction. A state's shares are as the DFT code divides it among the atoms, and another division would give other shares.", "zero_of_the_shifts": "The blank only adds HfO₂ to HfO₂, which should shift nothing, yet its vacuum step lies 0.26 ± 0.05 V from that of the stack with no layer, for an unknown cause. So the zero of these shifts is unsure by about that much, and those from the blank were mostly more negative than the measured ones.", "threshold_shift_of_all_cells_V": {"mean": -0.479, "standard_error": 0.072, "cells": 123, "mean_from_the_stack_with_no_layer": -0.195}, "r2SCAN": {"vacuum_step_hafnia_less_silica_eV": -1.028, "slab_gap_eV": 2.171, "highest_filled_state_shares": {"Si": 0.0, "O": 0.96, "Hf": 0.04, "Mo": 0.0, "Te": 0.0}, "lowest_empty_state_shares": {"Si": 0.0, "O": 0.37, "Hf": 0.04, "Mo": 0.59, "Te": 0.0}, "threshold_shift_V": -0.445, "largest_force_left_eV_per_angstrom": 0.105, "dopants": {"Mo": {"effective_coordination_number": 3.88, "oxygen_bond_angstrom": 1.78, "share_of_its_oxygens_on_Si": 0.08, "share_of_its_oxygens_on_Hf": 0.71}, "Te": {"effective_coordination_number": 3.46, "oxygen_bond_angstrom": 1.923, "share_of_its_oxygens_on_Si": 0.43, "share_of_its_oxygens_on_Hf": 0.43}}, "Si_O_Si_bridges": 43, "oxygens_on_one_Si": 10, "O_O_bonds": 0}, "structure_from_the_learned_potentials": {"cell_angstrom": [10.5, 10.5, 31.0], "elements": "Si Si O O O O O Si O O Si O O O Si O O O Si O O Si Si O O O O Si O O O O Si O Si O Si O Si O O O O O Si O Si Si Si O O Si Si O O O O O O Si O O O O O Si O Si Si O Si O O O O Hf O Hf Hf Hf O O O O O O Hf Hf Hf O O O Hf Hf Hf O O O O O Hf O O O O Hf Hf O O Hf O Hf O O O Hf Hf O O O Hf Hf O O Hf O Hf Hf O Hf O Hf O O O O O O O O O O O O O O Mo O O O O O O O Te O O O Mo O Te Mo O O O O Mo O O O Mo Mo O O", "tags": "000111010100000011001001000110110001111011011111100000000101101100010110222122122112112112122112112122221111222212121212121111222122111111112222111111111111111111111111111111", "positions_angstrom": [[7.484, 8.54, 6.407], [7.099, 0.85, 6.395], [1.597, 6.34, 6.064], [5.482, 1.133, 12.242], [5.549, 4.84, 12.299], [7.69, 9.869, 11.774], [4.735, 9.194, 9.073], [10.039, 1.453, 12.776], [6.748, 2.186, 5.529], [7.858, 3.763, 12.165], [2.865, 2.581, 6.532], [6.34, 3.605, 7.639], [8.898, 7.745, 6.453], [1.711, 3.65, 6.095], [1.023, 4.974, 6.706], [5.766, 0.5, 7.295], [3.392, 6.119, 12.241], [7.586, 6.392, 12.113], [5.43, 6.338, 6.17], [4.28, 2.982, 5.892], [2.046, 9.544, 19.439], [6.027, 9.98, 8.545], [9.657, 0.68, 8.225], [9.89, 4.534, 9.901], [5.428, 6.012, 7.785], [2.886, 7.628, 8.021], [1.308, 4.886, 8.308], [4.024, 4.699, 11.806], [0.954, 6.366, 10.777], [9.919, 5.189, 6.514], [6.404, 0.252, 9.908], [10.002, 6.45, 13.078], [6.574, 5.019, 8.422], [10.076, 2.051, 9.02], [5.82, 3.424, 6.098], [1.616, 3.124, 10.248], [6.131, 10.289, 11.473], [3.63, 3.26, 12.55], [0.275, 7.331, 11.927], [6.456, 7.503, 5.741], [3.838, 1.766, 10.387], [9.638, 8.196, 11.16], [7.07, 8.876, 7.955], [0.568, 1.364, 14.053], [6.969, 4.991, 11.578], [6.678, 4.864, 10.007], [8.441, 6.462, 13.504], [3.98, 1.739, 11.992], [9.132, 9.715, 11.013], [3.097, 2.569, 8.131], [2.08, 8.963, 5.935], [1.762, 10.338, 6.766], [2.645, 7.499, 6.417], [8.332, 1.097, 7.415], [2.472, 10.2, 8.209], [7.482, 9.965, 5.595], [10.321, 6.966, 8.465], [2.655, 8.654, 10.428], [4.007, 6.961, 5.727], [0.404, 5.734, 9.404], [2.763, 0.789, 12.554], [2.395, 1.121, 6.011], [9.296, 10.136, 9.44], [3.836, 4.376, 10.199], [0.201, 0.15, 7.095], [9.241, 6.435, 7.344], [7.943, 5.784, 8.035], [0.02, 3.055, 10.201], [3.154, 8.936, 8.943], [10.139, 0.1, 11.929], [3.092, 3.006, 9.662], [5.884, 4.93, 5.443], [5.706, 4.134, 23.541], [5.708, 7.635, 23.534], [8.233, 0.641, 23.735], [6.484, 7.607, 21.091], [8.23, 7.639, 23.732], [4.449, 0.634, 25.118], [2.288, 0.583, 21.019], [9.699, 4.137, 25.13], [2.979, 7.631, 23.725], [9.632, 5.305, 21.5], [9.689, 2.882, 20.637], [0.459, 0.647, 23.537], [4.486, 8.079, 20.61], [2.938, 7.035, 18.857], [4.451, 4.132, 25.124], [10.151, 1.417, 16.215], [9.989, 7.249, 21.604], [5.739, 2.386, 25.498], [1.159, 2.882, 16.322], [0.455, 4.135, 23.547], [9.699, 7.638, 25.119], [7.918, 4.161, 21.181], [6.131, 0.774, 21.404], [3.3, 2.38, 25.553], [6.775, 9.477, 21.886], [10.219, 2.658, 11.737], [0.491, 9.389, 25.481], [4.731, 6.538, 16.836], [1.868, 9.385, 24.014], [0.457, 7.633, 23.536], [2.983, 0.638, 23.728], [3.3, 9.382, 25.539], [1.865, 5.948, 21.855], [4.764, 8.024, 18.394], [0.896, 4.144, 21.3], [0.166, 0.433, 20.603], [8.55, 5.893, 25.552], [9.703, 0.639, 25.122], [5.71, 0.645, 23.539], [1.863, 2.385, 24.027], [9.717, 5.575, 17.597], [5.739, 9.386, 25.486], [0.606, 7.315, 20.008], [7.115, 5.887, 24.023], [1.013, 6.114, 18.296], [8.231, 4.138, 23.744], [8.813, 3.013, 15.657], [3.301, 5.888, 25.55], [2.57, 7.628, 20.793], [7.118, 9.389, 24.022], [8.458, 7.948, 20.817], [5.108, 9.088, 11.839], [3.335, 8.137, 12.187], [1.833, 2.427, 21.802], [4.448, 7.632, 25.113], [1.863, 5.882, 24.026], [8.552, 9.388, 25.55], [8.41, 4.184, 17.492], [0.49, 5.889, 25.498], [7.115, 2.389, 24.029], [1.927, 9.238, 21.893], [5.719, 2.106, 19.755], [8.022, 0.674, 19.917], [3.519, 1.263, 15.062], [6.962, 5.8, 21.863], [6.463, 8.669, 16.761], [9.332, 2.414, 17.965], [1.261, 4.541, 19.449], [8.551, 2.387, 25.557], [5.739, 5.886, 25.49], [0.491, 2.384, 25.501], [2.98, 4.134, 23.741], [5.148, 10.066, 18.715], [0.128, 0.443, 18.048], [2.414, 0.249, 14.341], [1.387, 8.172, 12.695], [8.746, 10.401, 15.939], [1.237, 10.485, 15.916], [7.139, 2.452, 21.932], [3.243, 9.213, 14.121], [8.135, 5.154, 14.443], [8.065, 7.781, 14.399], [1.849, 4.236, 15.252], [3.766, 4.069, 15.477], [2.83, 1.449, 19.104], [4.22, 0.529, 21.191], [9.574, 1.34, 19.596], [0.688, 8.105, 17.402], [7.612, 3.248, 14.066], [1.593, 9.549, 17.682], [6.522, 4.388, 16.671], [4.225, 4.368, 18.437], [6.333, 7.202, 19.162], [3.22, 9.26, 17.099], [4.591, 1.287, 18.666], [6.355, 10.123, 14.484], [8.588, 1.657, 13.499], [7.639, 4.264, 19.297], [4.786, 4.78, 16.904], [7.421, 9.236, 15.428], [1.889, 5.594, 16.518], [4.894, 1.989, 17.138]]}, "structure_after_r2SCAN": {"cell_angstrom": [10.5, 10.5, 31.0], "elements": "Si Si O O O O O Si O O Si O O O Si O O O Si O O Si Si O O O O Si O O O O Si O Si O Si O Si O O O O O Si O Si Si Si O O Si Si O O O O O O Si O O O O O Si O Si Si O Si O O O O Hf O Hf Hf Hf O O O O O O Hf Hf Hf O O O Hf Hf Hf O O O O O Hf O O O O Hf Hf O O Hf O Hf O O O Hf Hf O O O Hf Hf O O Hf O Hf Hf O Hf O Hf O O O O O O O O O O O O O O Mo O O O O O O O Te O O O Mo O Te Mo O O O O Mo O O O Mo Mo O O", "tags": "000111010100000011001001000110110001111011011111100000000101101100010110222122122112112112122112112122221111222212121212121111222122111111112222111111111111111111111111111111", "positions_angstrom": [[7.484, 8.54, 6.407], [7.099, 0.85, 6.395], [1.597, 6.34, 6.064], [5.556, 1.01, 12.234], [5.626, 4.812, 12.301], [7.788, 9.778, 11.723], [4.735, 9.194, 9.073], [10.177, 1.338, 12.728], [6.748, 2.186, 5.529], [7.832, 3.519, 12.122], [2.865, 2.581, 6.532], [6.34, 3.605, 7.639], [8.898, 7.745, 6.453], [1.711, 3.65, 6.095], [1.023, 4.974, 6.706], [5.766, 0.5, 7.295], [3.438, 6.007, 12.24], [7.789, 6.166, 12.084], [5.43, 6.338, 6.17], [4.28, 2.982, 5.892], [2.451, 9.247, 19.298], [6.027, 9.98, 8.545], [9.657, 0.68, 8.225], [9.949, 4.527, 9.957], [5.428, 6.012, 7.785], [2.886, 7.628, 8.021], [1.308, 4.886, 8.308], [4.112, 4.61, 11.799], [1.092, 6.368, 10.713], [9.919, 5.189, 6.514], [6.46, 0.222, 9.902], [10.231, 6.296, 13.002], [6.574, 5.019, 8.422], [10.076, 2.051, 9.02], [5.82, 3.424, 6.098], [1.672, 3.084, 10.249], [6.226, 10.191, 11.447], [3.744, 3.151, 12.527], [0.42, 7.286, 11.898], [6.456, 7.503, 5.741], [3.908, 1.7, 10.35], [9.741, 8.124, 11.164], [7.07, 8.876, 7.955], [0.71, 1.187, 13.996], [7.049, 4.824, 11.561], [6.712, 4.786, 9.995], [8.684, 6.222, 13.439], [4.073, 1.633, 11.95], [9.227, 9.637, 10.965], [3.097, 2.569, 8.131], [2.08, 8.963, 5.935], [1.762, 10.338, 6.766], [2.645, 7.499, 6.417], [8.332, 1.097, 7.415], [2.472, 10.2, 8.209], [7.482, 9.965, 5.595], [10.321, 6.966, 8.465], [2.688, 8.643, 10.433], [4.007, 6.961, 5.727], [0.429, 5.735, 9.399], [2.857, 0.67, 12.483], [2.395, 1.121, 6.011], [9.341, 10.078, 9.397], [3.919, 4.306, 10.194], [0.201, 0.15, 7.095], [9.241, 6.435, 7.344], [7.943, 5.784, 8.035], [0.072, 3.032, 10.212], [3.154, 8.936, 8.943], [10.273, 0.026, 11.825], [3.146, 2.955, 9.665], [5.884, 4.93, 5.443], [6.204, 3.79, 23.401], [6.206, 7.29, 23.395], [8.732, 0.296, 23.595], [6.924, 7.266, 20.939], [8.729, 7.294, 23.592], [4.947, 0.29, 24.978], [2.754, 0.27, 20.891], [10.197, 3.792, 24.99], [3.477, 7.287, 23.586], [10.099, 4.992, 21.403], [10.13, 2.564, 20.534], [0.957, 0.303, 23.397], [4.925, 7.766, 20.488], [3.346, 6.728, 18.752], [4.949, 3.788, 24.984], [10.429, 1.165, 16.124], [10.395, 6.939, 21.497], [6.237, 2.042, 25.358], [1.469, 2.619, 16.238], [0.953, 3.79, 23.407], [10.198, 7.293, 24.979], [8.385, 3.83, 21.093], [6.604, 0.43, 21.256], [3.798, 2.036, 25.413], [7.232, 9.126, 21.743], [10.31, 2.607, 11.754], [0.989, 9.044, 25.341], [5.066, 6.206, 16.723], [2.366, 9.04, 23.874], [0.955, 7.289, 23.397], [3.481, 0.293, 23.588], [3.799, 9.038, 25.399], [2.374, 5.574, 21.727], [5.158, 7.709, 18.27], [1.352, 3.815, 21.171], [0.62, 0.137, 20.495], [9.048, 5.548, 25.412], [10.201, 0.294, 24.982], [6.208, 0.3, 23.399], [2.362, 2.04, 23.887], [10.111, 5.285, 17.503], [6.237, 9.041, 25.346], [1.054, 7.003, 19.934], [7.614, 5.542, 23.884], [1.403, 5.821, 18.205], [8.729, 3.793, 23.604], [9.081, 2.752, 15.575], [3.799, 5.543, 25.41], [3.021, 7.277, 20.707], [7.616, 9.044, 23.882], [8.89, 7.587, 20.63], [5.226, 8.958, 11.763], [3.449, 8.024, 12.126], [2.304, 2.103, 21.671], [4.946, 7.287, 24.974], [2.361, 5.537, 23.886], [9.05, 9.043, 25.41], [8.787, 3.909, 17.427], [0.988, 5.545, 25.358], [7.613, 2.044, 23.889], [2.421, 8.918, 21.759], [6.197, 1.766, 19.595], [8.467, 0.315, 19.818], [3.687, 1.074, 14.98], [7.425, 5.479, 21.735], [6.749, 8.383, 16.678], [9.681, 2.131, 17.888], [1.669, 4.229, 19.318], [9.05, 2.042, 25.418], [6.237, 5.541, 25.35], [0.989, 2.04, 25.361], [3.478, 3.789, 23.601], [5.5, 9.748, 18.58], [0.508, 0.171, 17.941], [2.606, 0.039, 14.251], [1.508, 8.141, 12.696], [8.996, 10.165, 15.86], [1.472, 10.193, 15.778], [7.617, 2.098, 21.796], [3.51, 9.046, 14.012], [8.45, 4.883, 14.345], [8.31, 7.535, 14.347], [2.203, 3.946, 15.178], [4.103, 3.724, 15.431], [3.246, 1.167, 18.998], [4.687, 0.224, 21.041], [10.004, 1.018, 19.493], [1.054, 7.815, 17.318], [7.785, 3.036, 14.054], [1.955, 9.265, 17.568], [6.893, 4.114, 16.609], [4.64, 4.057, 18.382], [6.73, 6.876, 19.001], [3.546, 8.98, 16.912], [5.006, 0.986, 18.548], [6.602, 9.862, 14.405], [8.706, 1.473, 13.416], [8.043, 3.983, 19.23], [5.146, 4.457, 16.828], [7.684, 8.994, 15.35], [2.286, 5.297, 16.433], [5.288, 1.672, 17.009]]}, "run_times": ["melt and quench of 2 cells with the learned potential PET-MAD, 64 runs (174 atoms): 2,649 to 7,517 s each on 4 vCPUs (AMD EPYC, Intel Xeon).", "r²SCAN relaxation, 128 runs (174 atoms): 119 to 996 s each on 16 vCPUs (AMD EPYC, Intel Xeon).", "HSE06 single point, 4 runs (174 atoms): 611 to 1,104 s each on 16 vCPUs (AMD EPYC, Intel Xeon)."]}